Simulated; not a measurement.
{"formula": "BaAg2In", "space_group": "R-3m", "property": "magnetic ground state among collinear orders", "method": {"name": "r²SCAN", "program": "dft", "known_error": "On metals with no moment on V to Ni or in an f shell in our tests, it told rightly whether a magnet has a net moment or is an antiferromagnet in 4 of 7, gave moments to 7 of 18 that have no magnetic order, and made weak magnets' moments several times too large. Its competing phases and elements may have used any of our builds. Put on one zero, their energies agreed within 0.13 meV per atom in nine of ten, but about one magnetic run in fifty ended in another state."}, "notes": ["The moments are spins alone, and a site's is that within a sphere whose radius is about 0.4 of its atom's shortest bond.", "This is the lowest state found from two collinear starts."], "caution": "Some of these results are doubtful; see the notes after them.", "values": {"magnetic_order": "ferromagnetic", "kind_of_order_is_decided_in_this_method": false, "net_moment_μB_per_formula_unit": 0.3, "magnetisation_T": 0.03, "site_moments_μB": {"In": 0.05}, "spin_polarisation_at_fermi_level_percent": -17}, "structure": {"cell": {"a": 4.842, "c": 17.089}, "sites": [["Ba", "3a", 0, 0, 0], ["Ag", "6c", 0, 0, 0.1962], ["In", "3b", 0, 0, 0.5]], "relaxed_in": "r²SCAN", "starting_structure": "a calculated one from the Alexandria database"}, "ground_state": {"method": "r²SCAN", "program": "dft", "energy_above_hull_meV_per_atom": 46}, "notes_on_the_results": {"notes": ["The polarisation is averaged over about 0.1 eV, and is negative since it favours the minority spin.", "The magnetic order is undecided, since no order with opposed spins was tried. The values are for parallel spins. DFT often gives a metal weak moments that the real one lacks, so this one's may not be real."]}}